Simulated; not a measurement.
{"formula": "BaSrMgAs2", "space_group": "Cmc2_1", "property": "phonon spectrum", "method": {"name": "harmonic phonons by finite displacements in r²SCAN+rVV10", "program": "The DFT code for the forces and phonopy 4.13 for the interpolation, with our own scripts for the force constants and sums", "known_error": "In our tests of r²SCAN on insulators without moments, the highest optical frequency at Γ, without any longitudinal shift, was typically 1.3% from the measured one (91 crystals) and the entropy at 298 K 1.2% (62), with nine in ten within about 6 and 4%, but one soft polar mode was 30% too low."}, "notes": ["The force constants are from frozen waves at 6 distinct wavevectors, on a superlattice that is at least 9 Å across.", "The LO–TO splitting is from Born charges and ε∞ found by perturbation theory with r²SCAN.", "The optical frequencies at Γ are without the shift of the longitudinal modes.", "On a superlattice under 10 Å across the displacements may be off by 5% or more, since it has few of the long waves on which they rest.", "The sums over the modes are given whether or not the crystal survives to each temperature, and leave out anharmonicity and thermal expansion.", "An instability between the calculated wavevectors could be missed, as could a weak one to a uniform strain.", "The Debye temperature is that of a Debye spectrum with the same mean frequency, and can lie far from the usual one, which rests on the sound waves.", "The dispersion's lines are in the reciprocal axes of the conventional cell, and run from Γ up to the wave that doubles the primitive cell. A point with * is interpolated, which is least sure for the lowest branches, and can make a real mode imaginary. At ζ = 0 the longitudinal modes have their shift for that direction. On a superlattice under 10 Å across, a low mode with * can be off by half or more, as one was in our test of HfVGe.", "Wavevectors q are in the reciprocal axes of the conventional cell. After ≡ comes the shortest equivalent one.", "The remaining notes are on the crystal's structure and ground state.", "The gap in r²SCAN+rVV10 is typically 20 to 30% too narrow, by our tests."], "values": {"has_imaginary_modes": false, "highest_frequency_cm-1": 294, "optical_frequencies_at_gamma_cm-1": [64, 68, 71, 78, 81, 89, 104, 107, 112, 116, 120, 124, 129, 132, 137, 142, 149, 150, 159, 160, 163, 190, 221, 257, 265, 273, 274], "highest_longitudinal_frequency_at_gamma_cm-1": 294, "frequencies_at_zone_boundary_cm-1": {"q = (1, 0, 1/2) ≡ (0, 1, 1/2)": [34, 34, 57, 57, 73, 73, 80, 80, 94, 94, 114, 114, 120, 120, 121, 121, 137, 137, 142, 142, 154, 154, 164, 164, 217, 217, 268, 268, 273, 273], "q = (0, 0, 1/2)": [37, 37, 51, 51, 57, 57, 83, 83, 97, 97, 110, 110, 121, 121, 122, 122, 138, 138, 142, 142, 155, 155, 165, 165, 221, 221, 266, 266, 273, 273], "q = (1, 0, 0) ≡ (0, 1, 0)": [38, 48, 49, 51, 66, 66, 75, 84, 87, 96, 109, 112, 119, 122, 129, 129, 134, 138, 144, 147, 149, 160, 171, 172, 191, 218, 266, 271, 273, 273], "q = (1/2, 1/2, 1/2)": [43, 43, 78, 78, 82, 82, 94, 94, 102, 102, 112, 112, 122, 122, 129, 129, 139, 139, 154, 154, 161, 161, 165, 165, 208, 208, 249, 249, 283, 283], "q = (1/2, 1/2, 0)": [61, 65, 71, 73, 82, 86, 89, 93, 95, 109, 115, 116, 117, 124, 124, 131, 132, 145, 148, 156, 158, 163, 163, 168, 198, 213, 240, 255, 278, 289]}, "dispersion_cm-1": {"(ζ, 0, 0)": {"ζ = 0": [0, 0, 0, 64, 68, 73, 78, 81, 89, 104, 107, 112, 116, 120, 126, 129, 132, 137, 143, 150, 159, 160, 163, 178, 190, 221, 257, 265, 274, 294], "ζ = 1/2*": [61, 65, 71, 73, 81, 85, 89, 94, 94, 109, 114, 117, 117, 124, 126, 131, 132, 145, 148, 155, 160, 162, 163, 168, 198, 213, 240, 255, 278, 289], "ζ = 1": [38, 48, 49, 51, 66, 66, 75, 84, 87, 96, 109, 112, 119, 122, 129, 129, 134, 138, 144, 147, 149, 160, 171, 172, 191, 218, 266, 271, 273, 273]}, "(0, ζ, 0)": {"ζ = 0": [0, 0, 0, 64, 68, 71, 78, 81, 89, 107, 107, 116, 120, 124, 125, 129, 137, 139, 143, 149, 150, 159, 162, 178, 190, 221, 265, 271, 273, 274], "ζ = 1/2*": [22, 27, 38, 63, 64, 66, 76, 84, 92, 102, 108, 114, 117, 123, 128, 129, 135, 138, 143, 149, 149, 161, 165, 176, 190, 220, 266, 271, 273, 273], "ζ = 1": [38, 48, 49, 51, 66, 66, 75, 84, 87, 96, 109, 112, 119, 122, 129, 129, 134, 138, 144, 147, 149, 160, 171, 172, 191, 218, 266, 271, 273, 273]}, "(0, 0, ζ)": {"ζ = 0": [0, 0, 0, 64, 70, 71, 78, 81, 89, 104, 107, 112, 116, 124, 127, 129, 132, 137, 148, 149, 150, 160, 163, 166, 217, 221, 257, 268, 273, 274], "ζ = 1/4*": [24, 29, 32, 62, 64, 65, 74, 79, 98, 100, 107, 117, 118, 123, 123, 127, 135, 138, 142, 147, 151, 159, 163, 166, 218, 221, 260, 268, 273, 274], "ζ = 1/2": [37, 37, 51, 51, 57, 57, 83, 83, 97, 97, 110, 110, 121, 121, 122, 122, 138, 138, 142, 142, 155, 155, 165, 165, 221, 221, 266, 266, 273, 273]}}, "density_of_states": {"bin_width_cm-1": 20, "percent_of_modes": [0, 2, 6, 10, 13, 11, 16, 14, 8, 1, 5, 0, 4, 5, 4]}, "mean_frequency_cm-1": 139, "mean_frequency_by_element_cm-1": {"Ba": 81, "Sr": 119, "Mg": 229, "As": 134}, "debye_temperature_of_the_mean_frequency_K": 267, "widest_gap_cm-1": 19, "branch_groups": [{"branches": 24, "range_cm-1": [0, 178], "kinetic_energy_percent": {"As": 47, "Ba": 25, "Sr": 24}}, {"branches": 2, "range_cm-1": [190, 221], "kinetic_energy_percent": {"Mg": 78, "As": 13}}, {"branches": 4, "range_cm-1": [240, 294], "kinetic_energy_percent": {"Mg": 87}}], "zero_point_energy_meV_per_atom": 25.9, "vibrational_free_energy_meV_per_atom": {"50 K": 25, "100 K": 20, "200 K": -4, "298 K": -38, "600 K": -188, "1000 K": -446}, "vibrational_entropy_J_per_K_mol_atoms": {"50 K": 5.2, "100 K": 14.8, "200 K": 29.1, "298 K": 38.4, "600 K": 55.4, "1000 K": 68.1}, "isochoric_heat_capacity_J_per_K_mol_atoms": {"50 K": 9.6, "100 K": 17.9, "200 K": 22.7, "298 K": 23.9, "600 K": 24.7, "1000 K": 24.8}, "isochoric_specific_heat_at_298_K_J_per_g_K": 0.299, "mean_on_site_force_constant_N_per_m": {"Ba": 61, "Sr": 82, "Mg": 80, "As": 86}, "rms_displacement_along_one_axis_at_298_K_Å": {"Ba": 0.114, "Sr": 0.101, "Mg": 0.105, "As": 0.099}, "rms_displacement_along_one_axis_at_0_K_Å": {"Ba": 0.042, "Sr": 0.044, "Mg": 0.059, "As": 0.044}, "rms_displacement_by_axis_at_298_K_Å": {"Ba": {"a": 0.104, "b": 0.103, "c": 0.132}, "Sr": {"a": 0.096, "b": 0.114, "c": 0.093}, "Mg": {"a": 0.094, "b": 0.103, "c": 0.117}, "As": {"a": 0.088, "b": 0.098, "c": 0.109}}}, "structure": {"cell": {"a": 4.53, "b": 17.522, "c": 7.593}, "sites": [["Ba", "4a", 0, 0.2026, 0], ["Sr", "4a", 0, 0.0322, 0.3169], ["Mg", "4a", 0, 0.4079, 0.1643], ["As", "4a", 0, 0.1644, 0.5801], ["As", "4a", 0, 0.4435, 0.522]], "relaxed_in": "r²SCAN+rVV10", "starting_structure": "a calculated one, made by putting other elements into a structure from the Materials Project or the Crystallography Open Database and relaxing it with the learned potential PET-OMat"}, "ground_state": {"method": "r²SCAN+rVV10", "program": "dft", "energy_above_hull_meV_per_atom": 0, "magnetic_order": "none"}, "notes_on_the_results": {"notes": ["The zone's boundary is listed only where a wave doubles the cell. The softest mode there has 56% of its kinetic energy on Ba, 28% on As and 13% on Sr. Ba moves furthest."]}, "run_times": {"this_property": ["r²SCAN+rVV10 single point (10 atoms, 80 k-points): 24 s on 4 vCPUs (AMD EPYC).", "r²SCAN+rVV10 single point, 80 runs: from 7 s (10 atoms, 80 k-points) to 31 s (20 atoms, 40 k-points) on 16 vCPUs (AMD EPYC), summing to 22 min.", "r²SCAN DFPT permittivity and Born charges with their ground state (10 atoms, 80 k-points, 270-point k-mesh for the density and further k-points of its own for the field's response): 17 min on 4 vCPUs (AMD EPYC 7R43).", "phonopy, phonon spectrum and thermal properties from given force constants (10 atoms): 2 s on 4 vCPUs (AMD EPYC).", "phonopy, phonon density of states from given force constants (10 atoms): 2 s on 4 vCPUs (AMD EPYC).", "phonopy, phonon dispersion from given force constants (10 atoms): 2 s on 4 vCPUs (AMD EPYC).", "Together these used 7.1 vCPU-hours."]}}